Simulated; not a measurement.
{"formula": "ZnBe3Te4", "space_group": "P-43m", "property": "relaxed structure and formation energy", "method": {"name": "r²SCAN", "program": "our DFT code", "known_error": "On compounds other than oxides and halides in our tests, it missed measured formation enthalpies by 0.06 eV per atom and volumes by 1.6% on average. Its competing phases and elements may have used any of our builds. Put on one zero, their energies agreed within 0.13 meV per atom in nine of ten, but about one magnetic run in fifty ended in another state."}, "notes": ["A learned potential took the relaxation's first steps, and DFT finished it. No distortion of lower symmetry was looked for, except any that an order of spins or orbitals brings, so the crystal may be unstable against one.", "The values with spin–orbit coupling rest on a further run, with no atom moved. All the others leave it out. In our tests on six compounds, our DFT code and VASP differed by 0.01 eV per atom on average in the coupling's effect on the formation energy.", "The hull is built from a list of measured and predicted phases of these elements, in the same method. Most of those were relaxed by a learned potential and then loosely by DFT, which in a few left the potential's cell as it was.", "The formation energy is relative to hcp Zn, hcp Be and trigonal Te.", "Our list of phases has no other structure of this formula, so none was compared.", "The gap in r²SCAN is typically 20 to 30% too narrow, by our tests.", "With spin–orbit coupling a gap in r²SCAN is usually too narrow, so it needn't be nearer the real one than the gap without."], "values": {"formation_energy_eV_per_atom": -0.474, "energy_above_hull_meV_per_atom": 17, "cohesive_energy_eV_per_atom": 3.22, "band_gap_eV": 2.26, "gap_is_direct": true, "least_direct_gap_eV": 2.26, "density_g_per_cm3": 5.19, "volume_Å3_per_atom": 24.1, "magnetic_order": "none", "formation_energy_with_spin_orbit_eV_per_atom": -0.463, "band_gap_with_spin_orbit_eV": 1.98, "least_direct_gap_with_spin_orbit_eV": 1.98, "dimensions_of_bonding": 3, "is_polar": false, "nearest_neighbours_Å": {"Be–Te": 2.47, "Zn–Te": 2.6}, "neighbours": {"Zn": "4 Te at 2.60 Å [ZnTe₄ tetrahedron]", "Be": "4 Te at 2.47 Å [BeTe₄ tetrahedron, angles 105 to 112°]", "Te": "3 Be at 2.47 Å and 1 Zn at 2.60 Å"}, "lowest_mixture_of_other_formulas": [{"formula": "BeTe", "space_group": "F-43m", "share_of_atoms": 0.75, "formation_energy_eV_per_atom": -0.465, "structure_is_from": "the Materials Project"}, {"formula": "ZnTe", "space_group": "F-43m", "share_of_atoms": 0.25, "formation_energy_eV_per_atom": -0.568, "structure_is_from": "the Materials Project"}], "energy_above_that_mixture_meV_per_atom": 17}, "structure": {"cell": {"a": 5.777}, "sites": [["Zn", "1a", 0, 0, 0], ["Be", "3c", 0, 0.5, 0.5], ["Te", "4e", 0.2595, 0.2595, 0.2595]], "relaxed_in": "r²SCAN", "before_relaxation": {"source": "a calculated one, made by putting other elements into a structure from the Materials Project or the Crystallography Open Database and relaxing it with the learned potential PET-OMat", "space_group": "P-43m", "cell": {"a": 5.802}, "sites": [["Zn", "1a", 0, 0, 0], ["Be", "3c", 0, 0.5, 0.5], ["Te", "4e", 0.2605, 0.2605, 0.2605]]}}, "notes_on_the_results": {"notes": ["Through its 4 Te, Zn shares corners with 12 Be. Through its 4 Te, Be shares corners with 4 Zn and 8 Be (Be–Te–Be 111°).", "No moments survive from a start with parallel spins.", "The band gap is direct, at Γ."]}, "run_times": {"relaxation_and_ground_state": ["Our DFT code, r²SCAN single point, 3 runs (8 atoms): from 6 s (32 k-points) to 7 s (256 k-points) on 4 vCPUs (AMD EPYC), summing to 20 s.", "Our DFT code, r²SCAN relaxation (8 atoms, 54 k-points, 3 steps): 7 s on 4 vCPUs (AMD EPYC).", "Our DFT code, r²SCAN single point with band energies, 2 runs (8 atoms, 54 k-points): 6 s (bands at 19 k-points) and 6 s (bands at 2 k-points) on 4 vCPUs (AMD EPYC).", "Our DFT code, r²SCAN+SOC single point with band energies (8 atoms, 32 k-points, bands at 7 k-points): 10 s on 4 vCPUs (AMD EPYC).", "Our DFT code, r²SCAN+SOC single point with band energies (8 atoms, 32 k-points, with a search for the band edges over many further k-points): 6 s on 16 vCPUs (AMD EPYC).", "Together these used 4.9 vCPU-minutes."]}}